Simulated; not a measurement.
{"formula": "Ti6O11", "space_group": "P-1", "property": "surface energy and band edges", "of": {"face": "(0 1 1)", "termination": "2 O, with TiO2 at 0.39 Å beneath it as cut"}, "method": {"name": "r²SCAN+U (U = 1.4 eV on Ti) on a slab", "program": "dft"}, "notes": ["The cut breaks 14.8 Ti–O (1.88 to 2.06 Å) bonds per nm², for the two new faces together.", "In the slab, the orbitals that have a U started from the crystal's own filling. The free atoms were slightly shaken. The outer ions' other fillings weren't searched, and one may lie lower.", "The slab is bare and stoichiometric. A learned potential (PET-OMat) chose its cut and starting positions, from which r²SCAN+U relaxed it.", "The remaining notes are on the crystal's structure and ground state.", "r²SCAN+U can choose the wrong magnetic order, or give one to a crystal that really has none.", "A U can give moments to a compound with one d electron that really has none, as it does the metal SrVO₃, and VO₂, whose ions really pair."], "caution": "Some of these results are doubtful; see the notes after them.", "values": {"surface_energy_J_per_m2": null, "ionisation_energy_eV": null, "electron_affinity_eV": null}, "structure": {"cell": {"a": 5.601, "b": 7.152, "c": 9.72, "alpha": 89.73, "beta": 79.42, "gamma": 71.28}, "sites": [["Ti", "2i", 0.1783, 0.3033, 0.0685], ["Ti", "2i", 0.1863, 0.8009, 0.0638], ["Ti", "2i", 0.2269, 0.366, 0.4175], ["Ti", "2i", 0.2213, 0.8651, 0.4183], ["Ti", "2i", 0.3094, 0.4318, 0.7593], ["Ti", "2i", 0.3163, 0.9357, 0.7552], ["O", "2i", 0.0038, 0.6035, 0.1074], ["O", "2i", 0.052, 0.9269, 0.2433], ["O", "2i", 0.1022, 0.1465, 0.4729], ["O", "2i", 0.1218, 0.484, 0.6128], ["O", "2i", 0.1907, 0.6999, 0.856], ["O", "2i", 0.2156, 0.0331, 0.9645], ["O", "2i", 0.3486, 0.2356, 0.2197], ["O", "2i", 0.369, 0.5773, 0.3467], ["O", "2i", 0.4014, 0.8032, 0.5775], ["O", "2i", 0.4337, 0.1445, 0.7043], ["O", "2i", 0.4814, 0.328, 0.9302]], "relaxed_in": "r²SCAN+U (U = 1.4 eV on Ti)", "starting_structure": "a measured one from the Crystallography Open Database", "slab": {"atoms": 136, "thickness_A": 10.7, "surface_cell": {"a": 5.6, "b": 24.08, "gamma": 87.6}}}, "ground_state": {"method": "r²SCAN+U", "program": "dft", "energy_above_hull_meV_per_atom": 4, "magnetic_order": "antiferromagnetic", "kind_of_order_is_decided_in_this_method": false}, "notes_on_the_results": {"notes": ["The slab, or the cell that it's set against, may not have kept the crystal's state of spins and orbitals. So its figures are unreliable, and none is given as a value.", "The remaining notes are on the crystal's structure and ground state.", "The magnetic order is undecided, since the lowest states are too close to rank with confidence."], "on_the_method": {"known_error": "None applies, since it gives no value."}}, "run_times": {"this_property": ["The learned potential PET-OMat, first guess at the structure, which DFT may not use (68 atoms): 11 s on 4 vCPUs (AMD EPYC).", "The learned potential PET-OMat, screening and relaxations of candidate slabs, 6 runs: from 9 s (at most 96 atoms) to 5.6 min (at most 200 atoms, 4 faces) on 16 vCPUs (AMD EPYC), summing to 16 min.", "r²SCAN+U relaxation in a fixed cell, 5 runs (spin-polarised): from 12 min (68 atoms, 60 k-points, 12 steps) to 40 min (136 atoms, 8 k-points, cell with vacuum, 15 steps) on 16 vCPUs (AMD EPYC), summing to 1.7 h.", "r²SCAN+U relaxation in a fixed cell, 2 runs (spin-polarised, cell with vacuum): 17 min (204 atoms, 8 k-points, 8 steps) and 17 min (136 atoms, 4 k-points, 28 steps) on 32 vCPUs (AMD EPYC).", "r²SCAN+U single point, 8 runs (spin-polarised): from 57 s (68 atoms, 50 k-points) to 11 min (204 atoms, 10 k-points, cell with vacuum) on 16 vCPUs, summing to 35 min.", "r²SCAN+U single point with band energies, 3 runs (spin-polarised): from 18 s (68 atoms, 12 k-points, bands at 1 k-point) to 21 min (204 atoms, 10 k-points, bands at 14 k-points, cell with vacuum) on 16 vCPUs (AMD EPYC), summing to 22 min.", "HSE06 single point with band energies (68 atoms, 9 k-points, bands at 5 k-points, spin-polarised): 2.1 min on 32 vCPUs (AMD EPYC).", "HSE06 single point, with its SCF unconverged (136 atoms, 3 k-points, spin-polarised, cell with vacuum): 49 min on 32 vCPUs (Intel Xeon).", "HSE06 single point (136 atoms, 3 k-points, spin-polarised, cell with vacuum): 4.1 h on 32 vCPUs (Intel Xeon).", "Together these used 223 vCPU-hours.", "These runs were for 3 cuts of its faces together."]}}